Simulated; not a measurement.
{"formula": "Ta2FeB2", "space_group": "P4/mbm", "property": "magnetic moments under pressure", "method": {"name": "r²SCAN, from cells of slightly less and more volume with the shape and atoms relaxed, at 0 K", "program": "dft", "known_error": "In our tests of r²SCAN on three strongly magnetic metals, the net moment's fall with pressure was within 12% of the measured one in two of them, but three times too small in YFe₂, and in 29 crystals whose d ln m/d ln V was 1 or more, another meta-GGA found no magnetic order in half, and typically differed by a factor of two in the rest."}, "notes": ["The values leave out spin–orbit coupling.", "The remaining notes are on the crystal's structure and ground state.", "r²SCAN can give a metal moments that are too large, or that the real one lacks, and can choose the wrong order."], "values": {"log_moment_slope_with_log_volume": 1.37, "hydrostatic_bulk_modulus_GPa": 271}, "structure": {"cell": {"a": 5.884, "c": 3.252}, "sites": [["Ta", "4g", 0.1811, 0.6811, 0], ["Fe", "2b", 0, 0, 0.5], ["B", "4h", 0.3916, 0.8916, 0.5]], "relaxed_in": "r²SCAN", "starting_structure": "a calculated one from the Materials Project"}, "ground_state": {"method": "r²SCAN", "program": "dft", "energy_above_hull_meV_per_atom": 0, "magnetic_order": "antiferromagnetic"}, "notes_on_the_results": {"notes": ["With 2% less and more volume (steps of 0.02 in ln V), and the shape and atoms relaxed, in the same magnetic order, the pressure changes by +5.65 and −5.20 GPa, which is a bulk modulus of 271 GPa. Each 1% of volume changes a by 0.36% and c by 0.29%.", "The integral of the spin density's size, which is 0.52 μB per atom, changes by −2.73% when squeezed and by +2.74% when stretched, so d ln m/d ln V is 1.37."]}, "run_times": {"this_property": ["r²SCAN relaxation in a fixed cell, 5 runs (10 atoms, 784 k-points, spin-polarised): from 13 s (1 step) to 35 s (4 steps) on 16 vCPUs (AMD EPYC), summing to 1.7 min."]}}